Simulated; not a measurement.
{"material": "Fm-3m SrF₂(110) on monolayer WSe₂", "what": "A dielectric film's permittivity, and the inverse capacitance of its ideal interface, calculated in r²SCAN+rVV10", "check_against_measurements": "The interface capacitance from this method failed its check against measurements, so it is only an ideal, abrupt interface's and shouldn't be taken for a real device's. On six measured capacitors it did worse than guessing, being about 60 m²/F too low for two of amorphous Al₂O₃, for which sapphire stood in, and from 7 too low to 9 too high for the others. The permittivities were far better than guessing, but also missed the bars that were set beforehand: the static one through a few crystals with soft modes, and the electronic one narrowly.", "cell": {"method": "Both lattices are from r²SCAN+rVV10 in VASP, and the channel is strained to fit the film. This is the pair's smallest fit, whose faces needn't be those that would grow. The learned potential PET-MAD, with D3's dispersion, relaxed 32 placings and chose the endings and how the two lie, on a thicker channel that was then cut to one layer. r²SCAN+rVV10 in our DFT code then relaxed the stack to 0.01 eV/Å, within any symmetry that it nearly had, and with the channel's furthest plane of atoms held where that potential left it. The DFT runs have no spin. It wasn't searched for unstable modes, and nothing tests whether the two would react.", "film": {"bulk_lattice_lengths_A": [5.774, 5.774, 5.774], "atoms": 132, "thickness_between_outer_atoms_A": 20.3, "plane_at_the_interface_before_relaxing": "4 Sr and 8 F"}, "channel": {"bulk_lattice_lengths_A": [3.299, 3.299, 13.083], "atoms": 30, "thickness_between_outer_atoms_A": 3.4, "plane_at_the_interface_before_relaxing": "10 Se", "strain_in_the_plane": "+1.0% and −1.0%"}, "shortest_distance_across": "3.24 Å, from the channel's Se to the film's Sr"}, "warnings": ["The film meets the channel with a bare cut of its crystal, whose atoms lack neighbours. A real, passivated face may lie further off, and each Å of vacuum adds 11.3 m²/F."], "definitions": "The permittivity is along the film's normal. For a film of thickness t, 1/C per area is t/(ε ε₀) plus this one interface's inverse capacitance, and a capacitor's other interface adds its own. t counts from where the film would begin if all its atoms had the density of its middle, and each Å by which that plane is moved into the film adds 11.29/ε m²/F. A negative value only means that the film acts thinner than t. The added oxide thickness is the same quantity in Å of SiO₂. The channel's quantum capacitance is left out, and is a further term in series, which can be far larger. Here t counts from 1.99 Å above the channel's highest atom. Our DFT code's own output counts t from the input's dielectric_boundary, midway between the two sides, so it prints another value.", "with_relaxed_ions": {"method": "r²SCAN+rVV10, on 6×3 k-points with 0.026 eV of Fermi–Dirac smearing. A charged sheet over the film draws in 3×10¹² electrons per cm², and the values come from a straight line through the potential's change in the film. The ions relax in its field, at 0 K, with the film free along its normal and in shear but clamped in its plane. Constant forces cancel those that the first relaxation left.", "program": "Our DFT code (PAW, 500 eV)", "known_error": "The permittivity was a median of 4% from measurements at room temperature, on 39 crystals, but four of the five measured above 30 came out 18 to 110% too high. The inverse capacitance failed its check, and in trials on about 40 stacks a thicker film, a tighter relaxation or an electrode's finer k-mesh moved it by up to 0.8 m²/F, but for one that then fell into another structure.", "errors_from_the_lines_bend_and_any_leak_alone": {"permittivity": 0.006, "inverse_capacitance_m2_per_F": 0.02}, "static_permittivity": 6.4, "inverse_interface_capacitance_m2_per_F": 7.0, "added_oxide_thickness_A": 2.4}, "with_frozen_ions": {"method": "r²SCAN+rVV10, on 6×3 k-points with 0.026 eV of Fermi–Dirac smearing. A charged sheet over the film draws in 3×10¹² electrons per cm², and the values come from a straight line through the potential's change in the film. The ions are frozen.", "program": "Our DFT code (PAW, 500 eV)", "known_error": "The permittivity was 5% too high on average, against 36 measured crystals. This inverse capacitance wasn't compared with measurements. A k-mesh twice as fine moved it by up to 0.3 m²/F on ten electrodes. VASP repeated it within 0.5 on five of the six stacks that had a value in both codes.", "errors_from_the_lines_bend_and_any_leak_alone": {"permittivity": 0.0003, "inverse_capacitance_m2_per_F": 0.008}, "electronic_permittivity": 2.18, "inverse_interface_capacitance_m2_per_F": 9.7, "added_oxide_thickness_A": 3.3}, "bulk_crystal": {"method": "The dielectric response of the film's bulk crystal in r²SCAN+rVV10, along the film's normal, at 0 K and in a fixed cell", "program": "our DFT code", "known_error": "Against measurements, the electronic value was 5% too high on average (41 crystals). The static one was a median of 5% off (43), but up to 60% too high where a mode is soft, and over three times too high in rutile.", "pressure_at_this_lattice_GPa": -0.4, "static_permittivity": 6.49, "electronic_permittivity": 2.18}, "structure": {"about": "As relaxed above. The first 132 atoms are the film's.", "cell_in_the_plane_A": [[0.0, 5.774], [-16.331, 0.0]], "symbols": "Sr F F Sr F F Sr F F Sr F F Sr F F Sr F F Sr F F Sr F F Sr F F Sr F F Sr F F Sr F F Sr F F Sr F F Sr F F Sr F F Sr F F Sr F F Sr F F Sr F F Sr F F Sr F F Sr F F Sr F F Sr F F Sr F F Sr F F Sr F F Sr F F Sr F F Sr F F Sr F F Sr F F Sr F F Sr F F Sr F F Sr F F Sr F F Sr F F Sr F F Sr F F Sr F F Sr F F Sr F F Se W Se Se W Se Se W Se Se W Se Se W Se Se W Se Se W Se Se W Se Se W Se Se W Se", "positions_A": "-12.24 6.61 32.58; -10.20 2.20 32.70; -10.20 5.25 32.70; -10.20 3.73 30.75; -12.24 5.17 30.66; -12.24 2.28 30.66; -12.24 0.84 28.62; -10.20 2.28 28.66; -10.20 5.17 28.66; -10.20 3.73 26.63; -12.24 5.17 26.61; -12.24 2.29 26.61; -12.24 0.84 24.58; -10.20 2.28 24.58; -10.20 5.17 24.58; -10.20 3.73 22.55; -12.25 5.17 22.55; -12.25 2.28 22.55; -12.25 0.84 20.52; -10.20 2.28 20.51; -10.20 5.17 20.51; -10.21 3.73 18.47; -12.25 5.17 18.48; -12.25 2.29 18.48; -12.25 0.84 16.47; -10.21 2.28 16.44; -10.21 5.17 16.44; -10.21 3.72 14.35; -12.25 5.16 14.44; -12.25 2.29 14.44; -12.25 0.84 12.53; -10.20 2.21 12.39; -10.20 5.24 12.39; -8.16 6.61 32.58; -6.12 2.20 32.70; -6.12 5.25 32.70; -6.12 3.73 30.75; -8.16 5.17 30.66; -8.16 2.28 30.66; -8.16 0.84 28.62; -6.12 2.28 28.66; -6.12 5.17 28.66; -6.12 3.73 26.63; -8.16 5.17 26.61; -8.16 2.29 26.61; -8.16 0.84 24.58; -6.12 2.28 24.58; -6.12 5.17 24.58; -6.12 3.73 22.55; -8.16 5.17 22.55; -8.16 2.29 22.55; -8.16 0.84 20.52; -6.12 2.28 20.51; -6.12 5.17 20.51; -6.12 3.73 18.47; -8.16 5.16 18.49; -8.16 2.29 18.49; -8.16 6.61 16.48; -6.12 2.28 16.44; -6.12 5.17 16.44; -6.12 3.72 14.35; -8.16 5.16 14.46; -8.16 2.29 14.46; -8.16 0.84 12.56; -6.12 2.21 12.39; -6.12 5.24 12.39; -4.08 6.61 32.58; -2.04 2.20 32.70; -2.04 5.25 32.70; -2.04 3.73 30.75; -4.08 5.17 30.66; -4.08 2.28 30.66; -4.08 0.84 28.62; -2.04 2.28 28.66; -2.04 5.17 28.66; -2.04 3.73 26.63; -4.08 5.17 26.61; -4.08 2.29 26.61; -4.08 0.84 24.58; -2.04 2.28 24.58; -2.04 5.17 24.58; -2.04 3.73 22.54; -4.08 5.17 22.55; -4.08 2.28 22.55; -4.08 0.84 20.52; -2.04 2.28 20.51; -2.04 5.17 20.51; -2.03 3.73 18.46; -4.08 5.17 18.48; -4.08 2.29 18.48; -4.07 0.84 16.47; -2.03 2.28 16.43; -2.03 5.17 16.42; -2.03 3.72 14.33; -4.08 5.16 14.44; -4.08 2.29 14.44; -4.08 0.84 12.53; -2.04 2.21 12.38; -2.04 5.23 12.38; 0.00 6.61 32.58; -14.29 2.20 32.70; -14.29 5.25 32.70; -14.29 3.73 30.75; -16.33 5.17 30.66; -16.33 2.28 30.66; 0.00 0.84 28.62; -14.29 2.28 28.66; -14.29 5.17 28.66; -14.29 3.73 26.63; 0.00 5.17 26.61; 0.00 2.29 26.61; 0.00 0.84 24.57; -14.29 2.28 24.58; -14.29 5.17 24.58; -14.29 3.73 22.54; 0.00 5.17 22.54; 0.00 2.28 22.54; 0.00 0.84 20.51; -14.29 2.28 20.51; -14.29 5.17 20.51; -14.29 3.73 18.46; 0.00 5.17 18.48; 0.00 2.28 18.48; 0.00 0.84 16.46; -14.29 2.28 16.43; -14.29 5.17 16.42; -14.29 3.72 14.33; -16.33 5.17 14.41; -16.33 2.28 14.41; -16.33 0.83 12.49; -14.28 2.21 12.38; -14.28 5.23 12.38; -3.26 3.70 6.01; -4.90 2.75 7.67; -3.27 3.71 9.36; -6.54 3.72 6.00; -8.16 2.75 7.67; -6.53 3.71 9.35; -4.91 0.81 6.01; -6.53 5.61 7.68; -4.90 0.82 9.32; -9.79 3.72 6.00; -11.42 2.75 7.67; -9.79 3.71 9.35; -8.16 0.81 6.01; -9.79 5.61 7.68; -8.16 0.82 9.32; -13.06 3.70 6.01; -14.69 2.75 7.69; -13.05 3.71 9.36; -11.41 0.81 6.01; -13.06 5.62 7.67; -11.42 0.82 9.32; 0.00 3.71 6.02; -1.63 2.75 7.69; -16.33 3.71 9.37; -14.70 0.83 6.03; -16.33 5.62 7.68; -14.69 0.83 9.34; -1.63 0.83 6.03; -3.26 5.62 7.67; -1.64 0.83 9.34"}, "run_times": ["structure search with the learned potential PET-MAD and D3 (192 atoms): 556 s on 16 vCPUs (AMD EPYC).", "r²SCAN+rVV10 relaxation of the stack in our DFT code, with no result: 452 s on 16 vCPUs (AMD EPYC).", "r²SCAN+rVV10 relaxation of the stack in our DFT code (162 atoms): 568 s on 32 vCPUs (AMD EPYC).", "r²SCAN+rVV10 gating of the stack with frozen ions in our DFT code (162 atoms): 759 s on 32 vCPUs (AMD EPYC).", "r²SCAN+rVV10 gating of the stack with relaxed ions in our DFT code (162 atoms): 2,860 s on 60 vCPUs (Intel Xeon).", "r²SCAN+rVV10 dielectric response of the bulk crystal in our DFT code (3 atoms): 11 s on 16 vCPUs (AMD EPYC)."]}